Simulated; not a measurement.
{"formula": "TaV2", "space_group": "Fd-3m", "property": "the elastic constants, and the bulk, shear and Young's moduli", "method": {"name": "small strains, starting from the crystal as relaxed in PBE", "program": "our DFT code", "run_in": "PBE", "as_run": ["Our DFT code strained the relaxed crystal, in PBE."], "in_general": "The cell is strained slightly along each independent direction, its atoms are relaxed, and the elastic constants are read from the stresses, in the ground state's own method and magnetic order. The moduli are Hill's means for a dense polycrystal at 0 K. They say how a perfect crystal gives at first, and nothing of when it yields or breaks. Our DFT code, VASP or ABINIT gives the forces and stresses, and our own scripts fit the constants to them. Outside our DFT code they also relax the atoms, and they correct VASP's stress for its cutoff."}, "notes": ["Our DFT code strained the relaxed crystal, in PBE."], "structure": {"origin_choice": 2, "cell": {"a": 7.132}, "sites": [["Ta", "8a", 0.125, 0.125, 0.125], ["V", "16d", 0.5, 0.5, 0.5]], "relaxed_in": "PBE", "starting_structure": "a measured one from the Crystallography Open Database"}, "values": {"bulk_modulus_in_GPa": 198, "shear_modulus_in_GPa": 34, "Young's_modulus_in_GPa": 97}, "notes_on_the_results": {"notes": ["Elastic constants in GPa (atoms relaxed under strains of about 2%): C₁₁ = 256, C₁₂ = 168, C₄₄ = 29.3.", "A polycrystal, by Hill's mean: bulk modulus 198 GPa, shear modulus 34.3 GPa, Young's modulus 97.4 GPa, Poisson's ratio 0.42."]}, "run_times": {"this_calculation": ["Our DFT code, PBE relaxation in a fixed cell for the elastic constants, 2 runs (6 atoms, 14×14×14 k-mesh, 3 steps): 13 to 19 s each on 16 vCPUs."]}}